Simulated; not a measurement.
{"formula": "BaMg2AuIn", "space_group": "I4mm", "property": "plasma frequency and Fermi velocity", "method": {"name": "r²SCAN", "program": "The DFT code and BoltzTraP2 26.3.1", "known_error": "In our tests on 28 metals, its plasma frequencies missed the measured ones by 13% in the median and were mostly too high, most of all in the magnets Fe and FeSn, at 1.7 and 2.6 times the measured."}, "notes": ["BoltzTraP2 interpolated the bands from 338 irreducible k-points. The sums over the Fermi surface are at 300 K, without spin–orbit coupling. The plasma frequency is Drude's, unscreened. All electrons are taken to have one mean free path λ, which isn't calculated. Correlations that make electrons heavier are left out."], "structure": {"cell": {"a": 4.7, "c": 12.497}, "sites": [["Ba", "2a", 0, 0, 0], ["Mg", "4b", 0, 0.5, 0.2393], ["Au", "2a", 0, 0, 0.6173], ["In", "2a", 0, 0, 0.3872]], "relaxed_in": "r²SCAN", "starting_structure": "a calculated one from the Open Quantum Materials Database"}, "values": {"plasma_frequency_eV": 4.84, "rms_fermi_velocity_1e5_m_per_s": 5.92, "resistivity_times_mean_free_path_1e-16_ohm_m2": 13.1, "lowest_plasma_frequency_eV": 4.55, "highest_plasma_frequency_eV": 4.97, "resistivity_times_mean_free_path_along_best_axis_1e-16_ohm_m2": 11.4, "resistivity_times_mean_free_path_along_worst_axis_1e-16_ohm_m2": 18.9}, "ground_state": {"method": "r²SCAN", "program": "dft", "energy_above_hull_meV_per_atom": 65, "magnetic_order": "none"}, "notes_on_the_results": {"notes": ["The plasma frequency is 4.97 eV in the ab plane and 4.55 along c, with a root mean square of 4.84. On their own k-mesh, these sums have 0.70 states per eV and atom at the Fermi level.", "The resistivity times λ is 11.4 × 10⁻¹⁶ Ω m² in the ab plane and 18.9 along c, with a harmonic mean of 13.1."]}, "run_times": {"this_property": ["r²SCAN single point with band energies, 2 runs (5 atoms, 400 k-points): 16 s (bands at 60 k-points) and 26 s (bands at 153 k-points) on 4 vCPUs (AMD EPYC).", "r²SCAN single point with band energies, 3 runs (5 atoms, 400 k-points): from 10 s to 10 s (both of those: bands at 320 k-points) on 16 vCPUs (AMD EPYC), summing to 30 s.", "BoltzTraP2, band interpolation and Boltzmann transport, 3 runs (5 atoms, 5 bands): from 7 s (60 irreducible k-points) to 9 s (338 irreducible k-points) on 4 vCPUs (Intel Xeon), summing to 24 s.", "Together these used 12 vCPU-minutes."]}}